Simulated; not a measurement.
{"series": "Responses to fields and strains: Wurtzites with 2 Zn on cation sites and 2 Hf on cation sites, in a cell of 48 formula units, stress-free", "what_changes": "the host", "about": "These values are gathered from the members' own records, and the series may have further members that aren't given here. A pair of members is compared in the methods that have both. The methods disagree on it if two put it in opposite orders, each by more than any stated margin, and it's otherwise too close to tell if one is within that margin. Signs are counted likewise. A percentage is null where the mean size is within the margin. Agreement between methods doesn't show that they're right.", "quantities": [{"quantity": "the wurtzite phase's static permittivity along c", "methods_and_checks": [{"for": ["AlN", "Al0.75Sc0.25N", "Al0.67Sc0.33N"], "about": "DFT, for one domain at 0 K, from structures that the learned potential PET-MAD proposed. Each functional has its own relaxations. Against measurements, the static permittivity of stress-free cells in r²SCAN+rVV10 had errors of −35 to +15% (9 values) in AlN and its alloys."}, {"for": ["GaN"], "about": "DFT, for one domain at 0 K, from structures that the learned potential PET-MAD proposed. Each functional has its own relaxations. Against measurements, the static permittivity of stress-free cells in r²SCAN+rVV10 had errors of +0 to +1% (2 values) in GaN."}], "members": [{"member": "AlN", "r²SCAN+rVV10": 9.84, "r²SCAN": 9.86, "PBEsol": 10.53, "LDA": 10.25, "HSE06": 9.85}, {"member": "GaN", "r²SCAN+rVV10": 11.01, "r²SCAN": 11.11, "PBEsol": 11.69, "LDA": 11.21, "HSE06": 10.77}, {"member": "Al0.75Sc0.25N", "r²SCAN+rVV10": 12.7, "r²SCAN": 12.71, "PBEsol": 13.65, "LDA": 13.44, "HSE06": 12.58}, {"member": "Al0.67Sc0.33N", "r²SCAN+rVV10": 13.86, "r²SCAN": 13.78, "PBEsol": 15.1, "LDA": 15.05, "HSE06": 13.66}], "agreement": {"margin": 0.05, "all methods": {"on_each_member's_sign": {"agree": 4, "disagree": 0}, "on_each_pair's_order": {"agree": 6, "disagree": 0}}, "r²SCAN against r²SCAN+rVV10": {"on_each_member's_sign": {"agree": 4, "disagree": 0}, "on_each_pair's_order": {"agree": 6, "disagree": 0}, "mean_difference": 0.0125, "mean_absolute_difference_as_percent_of_the_mean_size": 0.4, "mean_absolute_difference_in_changes_between_members_as_percent_of_their_mean_size": 4.0}, "PBEsol against r²SCAN+rVV10": {"on_each_member's_sign": {"agree": 4, "disagree": 0}, "on_each_pair's_order": {"agree": 6, "disagree": 0}, "mean_difference": 0.89, "mean_absolute_difference_as_percent_of_the_mean_size": 7.5, "mean_absolute_difference_in_changes_between_members_as_percent_of_their_mean_size": 14.1}, "LDA against r²SCAN+rVV10": {"on_each_member's_sign": {"agree": 4, "disagree": 0}, "on_each_pair's_order": {"agree": 6, "disagree": 0}, "mean_difference": 0.635, "mean_absolute_difference_as_percent_of_the_mean_size": 5.4, "mean_absolute_difference_in_changes_between_members_as_percent_of_their_mean_size": 24.0}, "HSE06 against r²SCAN+rVV10": {"on_each_member's_sign": {"agree": 4, "disagree": 0}, "on_each_pair's_order": {"agree": 6, "disagree": 0}, "mean_difference": -0.137, "mean_absolute_difference_as_percent_of_the_mean_size": 1.2, "mean_absolute_difference_in_changes_between_members_as_percent_of_their_mean_size": 6.0}}}, {"quantity": "the wurtzite phase's e33, in C/m²", "methods_and_checks": [{"for": ["AlN", "Al0.75Sc0.25N", "Al0.67Sc0.33N"], "about": "DFT, for one domain at 0 K, from structures that the learned potential PET-MAD proposed. Each functional has its own relaxations. Against measurements, the constants e of stress-free cells in r²SCAN+rVV10 had errors of −13 to +24% (14 values) in AlN and its alloys."}, {"for": ["GaN"], "about": "DFT, for one domain at 0 K, from structures that the learned potential PET-MAD proposed. Each functional has its own relaxations. This quantity wasn't checked against measurements in GaN."}], "members": [{"member": "AlN", "r²SCAN+rVV10": 1.63, "r²SCAN": 1.58, "PBEsol": 1.7, "LDA": 1.77, "HSE06": 1.66}, {"member": "GaN", "r²SCAN+rVV10": 0.89, "r²SCAN": 0.82, "PBEsol": 0.84, "LDA": 0.91, "HSE06": 0.87}, {"member": "Al0.75Sc0.25N", "r²SCAN+rVV10": 2.34, "r²SCAN": 2.25, "PBEsol": 2.49, "LDA": 2.63, "HSE06": 2.35}, {"member": "Al0.67Sc0.33N", "r²SCAN+rVV10": 2.7, "r²SCAN": 2.57, "PBEsol": 2.95, "LDA": 3.16, "HSE06": 2.7}], "agreement": {"margin": 0.015, "all methods": {"on_each_member's_sign": {"agree": 4, "disagree": 0}, "on_each_pair's_order": {"agree": 6, "disagree": 0}}, "r²SCAN against r²SCAN+rVV10": {"on_each_member's_sign": {"agree": 4, "disagree": 0}, "on_each_pair's_order": {"agree": 6, "disagree": 0}, "mean_difference": -0.085, "mean_absolute_difference_as_percent_of_the_mean_size": 4.5, "mean_absolute_difference_in_changes_between_members_as_percent_of_their_mean_size": 4.2}, "PBEsol against r²SCAN+rVV10": {"on_each_member's_sign": {"agree": 4, "disagree": 0}, "on_each_pair's_order": {"agree": 6, "disagree": 0}, "mean_difference": 0.105, "mean_absolute_difference_as_percent_of_the_mean_size": 6.9, "mean_absolute_difference_in_changes_between_members_as_percent_of_their_mean_size": 16.0}, "LDA against r²SCAN+rVV10": {"on_each_member's_sign": {"agree": 4, "disagree": 0}, "on_each_pair's_order": {"agree": 6, "disagree": 0}, "mean_difference": 0.228, "mean_absolute_difference_as_percent_of_the_mean_size": 12.0, "mean_absolute_difference_in_changes_between_members_as_percent_of_their_mean_size": 23.9}, "HSE06 against r²SCAN+rVV10": {"on_each_member's_sign": {"agree": 4, "disagree": 0}, "on_each_pair's_order": {"agree": 6, "disagree": 0}, "mean_difference": 0.005, "mean_absolute_difference_as_percent_of_the_mean_size": 0.8, "mean_absolute_difference_in_changes_between_members_as_percent_of_their_mean_size": 2.6}}}, {"quantity": "the wurtzite phase's d33 with its plane clamped, in pm/V", "methods_and_checks": [{"for": ["AlN", "Al0.75Sc0.25N", "Al0.67Sc0.33N"], "about": "DFT, for one domain at 0 K, from structures that the learned potential PET-MAD proposed. Each functional has its own relaxations. Against measurements, the constants d of stress-free cells in r²SCAN+rVV10 had errors of −22 to +28% (9 values) in AlN and its alloys."}, {"for": ["GaN"], "about": "DFT, for one domain at 0 K, from structures that the learned potential PET-MAD proposed. Each functional has its own relaxations. This quantity wasn't checked against measurements in GaN."}], "members": [{"member": "AlN", "r²SCAN+rVV10": 4.63, "r²SCAN": 4.48, "PBEsol": 5.25, "LDA": 5.21, "HSE06": 4.78}, {"member": "GaN", "r²SCAN+rVV10": 2.38, "r²SCAN": 2.23, "PBEsol": 2.39, "LDA": 2.4, "HSE06": 2.36}, {"member": "Al0.75Sc0.25N", "r²SCAN+rVV10": 10.1, "r²SCAN": 9.62, "PBEsol": 12.03, "LDA": 12.47, "HSE06": 10.27}, {"member": "Al0.67Sc0.33N", "r²SCAN+rVV10": 14.15, "r²SCAN": 13.06, "PBEsol": 17.89, "LDA": 19.36, "HSE06": 14.19}], "agreement": {"margin": 0.05, "all methods": {"on_each_member's_sign": {"agree": 4, "disagree": 0}, "on_each_pair's_order": {"agree": 6, "disagree": 0}}, "r²SCAN against r²SCAN+rVV10": {"on_each_member's_sign": {"agree": 4, "disagree": 0}, "on_each_pair's_order": {"agree": 6, "disagree": 0}, "mean_difference": -0.467, "mean_absolute_difference_as_percent_of_the_mean_size": 6.0, "mean_absolute_difference_in_changes_between_members_as_percent_of_their_mean_size": 7.7}, "PBEsol against r²SCAN+rVV10": {"on_each_member's_sign": {"agree": 4, "disagree": 0}, "on_each_pair's_order": {"agree": 6, "disagree": 0}, "mean_difference": 1.58, "mean_absolute_difference_as_percent_of_the_mean_size": 20.2, "mean_absolute_difference_in_changes_between_members_as_percent_of_their_mean_size": 30.7}, "LDA against r²SCAN+rVV10": {"on_each_member's_sign": {"agree": 4, "disagree": 0}, "on_each_pair's_order": {"agree": 6, "disagree": 0}, "mean_difference": 2.04, "mean_absolute_difference_as_percent_of_the_mean_size": 26.2, "mean_absolute_difference_in_changes_between_members_as_percent_of_their_mean_size": 42.6}, "HSE06 against r²SCAN+rVV10": {"on_each_member's_sign": {"agree": 4, "disagree": 0}, "on_each_pair's_order": {"agree": 6, "disagree": 0}, "mean_difference": 0.085, "mean_absolute_difference_as_percent_of_the_mean_size": 1.2, "mean_absolute_difference_in_changes_between_members_as_percent_of_their_mean_size": 1.7}}}, {"quantity": "the wurtzite phase's thickness coupling kt², in %", "methods_and_checks": [{"for": ["AlN", "Al0.75Sc0.25N", "Al0.67Sc0.33N"], "about": "DFT, for one domain at 0 K, from structures that the learned potential PET-MAD proposed. Each functional has its own relaxations. Against measurements, the coupling of stress-free cells in r²SCAN+rVV10 had errors of −4 to +94% (7 values) in AlN and its alloys."}, {"for": ["GaN"], "about": "DFT, for one domain at 0 K, from structures that the learned potential PET-MAD proposed. Each functional has its own relaxations. This quantity wasn't checked against measurements in GaN."}], "members": [{"member": "AlN", "r²SCAN+rVV10": 8.0, "r²SCAN": 7.5, "PBEsol": 8.8, "LDA": 9.2, "HSE06": 8.4}, {"member": "GaN", "r²SCAN+rVV10": 2.1, "r²SCAN": 1.8, "PBEsol": 1.9, "LDA": 2.1, "HSE06": 2.1}, {"member": "Al0.75Sc0.25N", "r²SCAN+rVV10": 17.4, "r²SCAN": 16.1, "PBEsol": 19.8, "LDA": 21.6, "HSE06": 17.8}, {"member": "Al0.67Sc0.33N", "r²SCAN+rVV10": 23.8, "r²SCAN": 21.6, "PBEsol": 28.3, "LDA": 31.5, "HSE06": 24.1}], "agreement": {"margin": 0.15, "all methods": {"on_each_member's_sign": {"agree": 4, "disagree": 0}, "on_each_pair's_order": {"agree": 6, "disagree": 0}}, "r²SCAN against r²SCAN+rVV10": {"on_each_member's_sign": {"agree": 4, "disagree": 0}, "on_each_pair's_order": {"agree": 6, "disagree": 0}, "mean_difference": -1.07, "mean_absolute_difference_as_percent_of_the_mean_size": 8.4, "mean_absolute_difference_in_changes_between_members_as_percent_of_their_mean_size": 8.7}, "PBEsol against r²SCAN+rVV10": {"on_each_member's_sign": {"agree": 4, "disagree": 0}, "on_each_pair's_order": {"agree": 6, "disagree": 0}, "mean_difference": 1.88, "mean_absolute_difference_as_percent_of_the_mean_size": 15.4, "mean_absolute_difference_in_changes_between_members_as_percent_of_their_mean_size": 21.1}, "LDA against r²SCAN+rVV10": {"on_each_member's_sign": {"agree": 4, "disagree": 0}, "on_each_pair's_order": {"agree": 6, "disagree": 0}, "mean_difference": 3.28, "mean_absolute_difference_as_percent_of_the_mean_size": 25.5, "mean_absolute_difference_in_changes_between_members_as_percent_of_their_mean_size": 35.0}, "HSE06 against r²SCAN+rVV10": {"on_each_member's_sign": {"agree": 4, "disagree": 0}, "on_each_pair's_order": {"agree": 6, "disagree": 0}, "mean_difference": 0.275, "mean_absolute_difference_as_percent_of_the_mean_size": 2.1, "mean_absolute_difference_in_changes_between_members_as_percent_of_their_mean_size": 1.7}}}, {"quantity": "the wurtzite phase's C33, in GPa", "methods_and_checks": [{"for": ["AlN", "Al0.75Sc0.25N", "Al0.67Sc0.33N"], "about": "DFT, for one domain at 0 K, from structures that the learned potential PET-MAD proposed. Each functional has its own relaxations. Against measurements, the stiffness of stress-free cells in r²SCAN+rVV10 had errors of −16 to +14% (19 values) in AlN and its alloys."}, {"for": ["GaN"], "about": "DFT, for one domain at 0 K, from structures that the learned potential PET-MAD proposed. Each functional has its own relaxations. Against measurements, the stiffness of stress-free cells in r²SCAN+rVV10 had errors of −2 to +5% (5 values) in GaN."}], "members": [{"member": "AlN", "r²SCAN+rVV10": 353.0, "r²SCAN": 352.0, "PBEsol": 325.0, "LDA": 340.0, "HSE06": 348.0}, {"member": "GaN", "r²SCAN+rVV10": 373.0, "r²SCAN": 369.0, "PBEsol": 353.0, "LDA": 378.0, "HSE06": 370.0}, {"member": "Al0.75Sc0.25N", "r²SCAN+rVV10": 232.0, "r²SCAN": 234.0, "PBEsol": 207.0, "LDA": 211.0, "HSE06": 229.0}, {"member": "Al0.67Sc0.33N", "r²SCAN+rVV10": 191.0, "r²SCAN": 197.0, "PBEsol": 165.0, "LDA": 163.0, "HSE06": 190.0}], "agreement": {"margin": 1.5, "all methods": {"on_each_member's_sign": {"agree": 4, "disagree": 0}, "on_each_pair's_order": {"agree": 6, "disagree": 0}}, "r²SCAN against r²SCAN+rVV10": {"on_each_member's_sign": {"agree": 4, "disagree": 0}, "on_each_pair's_order": {"agree": 6, "disagree": 0}, "mean_difference": 0.75, "mean_absolute_difference_as_percent_of_the_mean_size": 1.1, "mean_absolute_difference_in_changes_between_members_as_percent_of_their_mean_size": 4.9}, "PBEsol against r²SCAN+rVV10": {"on_each_member's_sign": {"agree": 4, "disagree": 0}, "on_each_pair's_order": {"agree": 6, "disagree": 0}, "mean_difference": -24.8, "mean_absolute_difference_as_percent_of_the_mean_size": 8.6, "mean_absolute_difference_in_changes_between_members_as_percent_of_their_mean_size": 3.7}, "LDA against r²SCAN+rVV10": {"on_each_member's_sign": {"agree": 4, "disagree": 0}, "on_each_pair's_order": {"agree": 6, "disagree": 0}, "mean_difference": -14.2, "mean_absolute_difference_as_percent_of_the_mean_size": 5.8, "mean_absolute_difference_in_changes_between_members_as_percent_of_their_mean_size": 16.0}, "HSE06 against r²SCAN+rVV10": {"on_each_member's_sign": {"agree": 4, "disagree": 0}, "on_each_pair's_order": {"agree": 6, "disagree": 0}, "mean_difference": -3.0, "mean_absolute_difference_as_percent_of_the_mean_size": 1.0, "mean_absolute_difference_in_changes_between_members_as_percent_of_their_mean_size": 1.8}}}]}